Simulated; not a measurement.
{"formula": "AcI2Cl", "space_group": "Cmcm", "property": "Bader charges", "method": {"name": "r²SCAN+rVV10, with Bader's analysis of the density", "program": "our DFT code", "known_error": "In our tests on over 100 crystals, our DFT code's and VASP's mean charges of an element differed by 0.01 e in the median, and by about 0.3 e at most, in perchlorates, where our DFT code's match a calculation with all the electrons."}, "notes": ["A Bader charge is not an oxidation state: in a salt it's usually smaller, and in an alloy it also counts how the atoms share the space.", "Our own script averages the atoms' charges, and gives any maximum of the density on a bond between two like atoms of a non-metal or metalloid to those atoms.", "The values leave out spin–orbit coupling.", "The remaining notes are on the crystal's structure and ground state.", "The gap of a halide in r²SCAN+rVV10 is typically 25 to 35% too narrow, by our tests.", "With spin–orbit coupling a gap in r²SCAN+rVV10 is usually too narrow, so it needn't be nearer the real one than the gap without."], "values": {"mean_charges_e": {"Ac": 2.11, "I": -0.68, "Cl": -0.76}, "mean_basin_volumes_Å3": {"Ac": 25.3, "I": 47.4, "Cl": 34.5}}, "structure": {"cell": {"a": 4.454, "b": 13.826, "c": 10.103}, "sites": [["Ac", "4c", 0, 0.2373, 0.25], ["I", "8f", 0, 0.1354, 0.5622], ["Cl", "4c", 0, 0.6037, 0.25]], "relaxed_in": "r²SCAN+rVV10", "starting_structure": "a calculated one from the Alexandria database"}, "ground_state": {"method": "r²SCAN+rVV10", "program": "our DFT code", "energy_above_hull_meV_per_atom": 41, "magnetic_order": "none"}, "run_times": {"this_property": ["Our DFT code, r²SCAN+rVV10 single point with Bader charges (8 atoms, 144 k-points): 23 s on 4 vCPUs (AMD EPYC)."]}}